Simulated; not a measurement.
{"formula": "VCr", "space_group": "Pm-3m", "property": "magnetic moments under pressure", "method": {"name": "r²SCAN, from cells of slightly less and more volume with the shape and atoms relaxed, at 0 K", "program": "dft", "known_error": "In our tests of r²SCAN on three strongly magnetic metals, the net moment's fall with pressure was within 12% of the measured one in two of them, but three times too small in YFe₂, and in 29 crystals whose d ln m/d ln V was 1 or more, another meta-GGA found no magnetic order in half, and typically differed by a factor of two in the rest."}, "notes": ["r²SCAN can give V, Cr or Mn moments that are too large, or that the real metal lacks, and may then make it far too soft. In one test, on ten metals in which a third or more of the atoms were of those elements and had at least 1 μB, three bulk moduli were 24 to 43% below the measured ones, and the rest within 18%.", "The remaining notes are on the crystal's structure and ground state.", "r²SCAN puts the magnetic metals Cr, Fe and Co too low in energy beside many of their compounds, so one that has been made can seem unstable, most of all where that element is among its competing phases.", "r²SCAN can give a metal moments that are too large, or that the real one lacks, and can choose the wrong order."], "values": {"log_moment_slope_with_log_volume": 4.12, "hydrostatic_bulk_modulus_GPa": 135}, "structure": {"cell": {"a": 2.943}, "sites": [["V", "1a", 0, 0, 0], ["Cr", "1b", 0.5, 0.5, 0.5]], "relaxed_in": "r²SCAN", "starting_structure": "a calculated one from the Open Quantum Materials Database"}, "ground_state": {"method": "r²SCAN", "program": "dft", "energy_above_hull_meV_per_atom": 29, "magnetic_order": "ferrimagnetic"}, "notes_on_the_results": {"notes": ["With 2% less and more volume (steps of 0.02 in ln V), and the shape and atoms relaxed, in the same magnetic order, the pressure changes by +2.83 and −2.57 GPa, which is a bulk modulus of 135 GPa.", "The integral of the spin density's size, which is 1.44 μB per atom, changes by −8.42% when squeezed and by +8.07% when stretched, so d ln m/d ln V is 4.12. The net moment changes by −0.025 and +0.020 μB per formula unit."]}, "run_times": {"this_property": ["r²SCAN relaxation in a fixed cell, 3 runs (2 atoms, 8,788 k-points, spin-polarised, 1 step): 11 to 12 s each on 4 vCPUs (Intel Xeon), summing to 35 s."]}}